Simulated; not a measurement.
{"formula": "Nb3WMo6", "space_group": "P2_1/m", "property": "orbital make-up of the electronic states", "method": {"name": "r²SCAN, with Löwdin's projections of the states", "program": "our DFT code", "known_error": "In our tests on 61 crystals, our DFT code and VASP agreed within 0.05 eV on a centre and 1 point on a share nine times in ten, but another choice of orbitals often changes a share by 10 to 60% of itself, and typically moves a centre by 0.1 eV, or by 0.3 for an early metal's d and 0.7 for a metal's p."}, "notes": ["Our DFT code projects the states on free atoms' orbitals, made orthogonal by Löwdin's method, and our own script averages over energy, so counts and shares are approximate.", "A shell's centre is the mean energy of the middle 80% of its filled states, over all its element's atoms, and its marks are the means around their 10% and 90% points. Its count includes its share of the bonds, so a formally empty shell has one too.", "Energies are from the Fermi level, and states are counted down to −17 eV. A shell may have gaps between its marks, so its centre is a mean and needn't be a level. Weight in a distant band can pull a mark far out, and the centre too.", "Densities of states are of both spins, and are converged to about 5%, except beside narrow peaks and in dips. Those at the Fermi level are averaged over about 0.1 eV, so beside a steep edge they take in its tail.", "The rest of the states lies in shells that aren't named, such as most elements' outer s, or in no orbital, as between the atoms. Most metals' empty p shells aren't projected on, so their neighbours' counts and shares take in part of that weight.", "These states are calculated without spin–orbit coupling, which would split W 5d."], "values": {"filled_shells": {"Nb 4d": {"electrons_per_atom": 4.2, "centre_eV": -2.33, "lower_mark_eV": -4.1, "upper_mark_eV": -0.8}, "W 5d": {"electrons_per_atom": 4.8, "centre_eV": -2.79, "lower_mark_eV": -4.5, "upper_mark_eV": -1.0}, "Mo 4d": {"electrons_per_atom": 5.2, "centre_eV": -2.44, "lower_mark_eV": -4.2, "upper_mark_eV": -0.8}}, "states_at_the_fermi_level_per_eV_per_atom": 0.43, "mean_states_per_eV_per_atom_in_ranges_from_the_fermi_level": {"−1.5 to 0 eV": 1.05, "−0.3 to 0 eV": 0.51, "0 to 0.3 eV": 0.47, "0 to 1.5 eV": 0.63}, "shares_at_the_fermi_level_percent": {"Mo 4d": 56, "Nb 4d": 19, "W 5d": 6, "the rest": 18}, "states_at_the_fermi_level_per_eV_per_atom_of_its_element": {"Nb 4d": 0.28, "W 5d": 0.26, "Mo 4d": 0.41}}, "structure": {"cell": {"a": 7.826, "b": 4.515, "c": 9.575, "beta": 105.7}, "sites": [["Nb", "2e", 0.0508, 0.25, 0.4001], ["Nb", "2e", 0.2514, 0.25, 0.9981], ["Nb", "2e", 0.8484, 0.25, 0.8005], ["W", "2e", 0.4505, 0.25, 0.5989], ["Mo", "2e", 0.1546, 0.25, 0.6985], ["Mo", "2e", 0.3555, 0.25, 0.3022], ["Mo", "2e", 0.5468, 0.25, 0.8987], ["Mo", "2e", 0.6488, 0.25, 0.2025], ["Mo", "2e", 0.7454, 0.25, 0.4988], ["Mo", "2e", 0.9475, 0.25, 0.1017]], "relaxed_in": "r²SCAN", "starting_structure": "a calculated one from the Alexandria database"}, "ground_state": {"method": "r²SCAN", "program": "our DFT code", "energy_above_hull_meV_per_atom": 11, "magnetic_order": "none"}, "notes_on_the_results": {"notes": ["Within 1.5 eV of the Fermi level the density of states, per eV and atom and averaged over about 0.1 eV, is highest (1.75) at −1.20 eV. It stays above half of that from −2.98 to −0.68 eV, which reaches beyond those 1.5 eV. Within 1.5 eV of the Fermi level it is lowest (0.41) at +0.70 eV."]}, "run_times": {"this_property": ["Our DFT code, r²SCAN single point with density of states (20 atoms, 160 k-points, 945-point k-mesh for the density of states): 1.8 min on 16 vCPUs (AMD EPYC)."]}}